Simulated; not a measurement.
{"formula": "CaF2", "space_group": "Fm-3m", "property": "the optical frequencies, with the atoms that move in each", "method": {"name": "lattice dynamics at Γ, starting from the crystal as relaxed in RPBE", "program": "our DFT code", "run_in": "RPBE", "as_run": ["Our DFT code calculated the vibrations at Γ by perturbation theory in RPBE, for the relaxed crystal."], "in_general": "The harmonic frequencies at the zone centre of the primitive cell are calculated in the ground state's own method and magnetic order, for a metal or an insulator. They leave out the longitudinal shift, anharmonicity and the rest of the zone, so they can't show that a crystal is stable. Against 15 or more crystals' measurements, r²SCAN's and HSE06's highest frequency was typically 2 or 3% off, more if soft. Our DFT code gives the force constants, or VASP the forces on displaced atoms, from which our own scripts take them. The scripts impose the crystal's symmetry and the acoustic sum rule, and find the modes."}, "notes": ["Our DFT code calculated the vibrations at Γ by perturbation theory in RPBE, for the relaxed crystal."], "structure": {"cell": {"a": 5.611}, "sites": [["Ca", "4a", 0, 0, 0], ["F", "8c", 0.25, 0.25, 0.25]], "relaxed_in": "RPBE", "starting_structure": "a measured one from the Crystallography Open Database"}, "values": {"lowest_optical_vibration_at_Γ_in_cm⁻¹": 199, "highest_vibration_at_Γ_without_the_longitudinal_shift_in_cm⁻¹": 288}, "notes_on_the_results": {"notes": ["Optical vibrations at Γ in cm⁻¹, each with the element that has the largest share of its kinetic energy: 199 (×3, 51% F), 288 (×3, 100% F). In a polar crystal these are the transverse frequencies.", "Each element's frequency in cm⁻¹, if one of its atoms moved in every primitive cell, all in step, with the other atoms held, as a root mean square over sites and directions: Ca 139 and F 227. That leaves out the forces between an atom and its own copies, the nearest 4.0 Å away, so an atom that moved alone could be far faster. The root mean square of all the frequencies at Γ, with the three acoustic ones as zero, is 202 cm⁻¹."]}, "run_times": {"this_calculation": ["Our DFT code, RPBE DFPT Γ-point phonons with their ground state (3 atoms, 6×6×6 k-mesh): 3 s on 4 vCPUs (Intel Xeon)."]}}